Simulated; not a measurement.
{"formula": "Y11Ni4In9", "space_group": "Cmmm", "property": "relaxed structure and formation energy", "method": {"name": "r²SCAN", "program": "dft", "known_error": "On alloys and other crystals with few anions or none in our tests, it missed measured formation enthalpies by 0.05 eV per atom and volumes by 1.5% on average. Its competing phases and elements may have used one too. Put on one zero, their energies agreed within 0.13 meV per atom in nine of ten, but about one magnetic run in fifty ended in another state."}, "notes": ["A learned potential took the relaxation's first steps, and DFT finished it. No distortion of lower symmetry was looked for, except any that an order of spins or orbitals brings, so the crystal may be unstable against one.", "The hull is built from a list of measured and predicted phases of these elements, in the same method. Most of those were relaxed by a learned potential and then loosely by DFT, which in a few left the potential's cell as it was.", "In our tests the cohesive energies of 22 transition metals missed by 0.4 eV per atom on average, and a compound carries its elements' errors in proportion.", "The states at the Fermi level are averaged over about 0.1 eV.", "A label such as Y1 counts that element's sites, in the structure's order.", "Our list of phases has no other structure of this formula, so none was compared."], "values": {"formation_energy_eV_per_atom": -0.612, "energy_above_hull_meV_per_atom": 0, "cohesive_energy_eV_per_atom": 4.18, "band_gap_eV": 0.0, "states_at_fermi_level_per_eV_per_atom": 0.52, "unenhanced_sommerfeld_coefficient_mJ_per_K2_per_mol_of_atoms": 1.22, "density_g_per_cm3": 6.57, "volume_Å3_per_atom": 23.64, "magnetic_order": "none", "dimensions_of_bonding": 3, "is_polar": false, "nearest_neighbours_Å": {"Y–Ni": 2.74, "Ni–In": 2.94, "Y–In": 3.13}, "neighbours": {"Y1": "8 In at 3.20 Å and 4 Y (2 at 3.49 and 2 at 3.64 Å) [cuboctahedron]", "Y2 and Y4": "4 Ni at 2.89 to 2.90 Å, 6 In at 3.26 to 3.36 Å and 2 Y at 3.64 Å", "Y3": "8 In (4 at 3.25 and 4 at 3.43 Å) and 5 Y (1 at 3.49, 2 at 3.57 and 2 at 3.64 Å)", "Y5": "2 Ni at 2.74 Å (83° apart), 6 In (2 at 3.13, 2 at 3.16 and 2 at 3.44 Å) and 4 Y (1 at 3.52, 1 at 3.57 and 2 at 3.64 Å)", "Ni": "6 Y (2 at 2.74, 2 at 2.89 and 2 at 2.90 Å) and 3 In (1 at 2.94, 1 at 2.99 and 1 at 3.10 Å)", "In1": "4 Ni at 3.10 Å, 8 Y (4 at 3.26 and 4 at 3.27 Å) and 2 In at 3.64 Å", "In2 and In3": "1 Ni at 2.94 to 2.99 Å, 3 In (1 at 3.01 to 3.06 and 2 at 3.64 Å) and 8 Y at 3.13 to 3.44 Å [distorted anticuboctahedron]"}, "shortest_distances_of_other_pairs_Å": {"Ni–Ni": 3.64}, "lowest_mixture_of_other_formulas": [{"formula": "Y5Ni2In4", "space_group": "Pbam", "share_of_atoms": 0.917, "formation_energy_eV_per_atom": -0.605, "structure_is_by_analogy": true}, {"formula": "YIn", "space_group": "Cmcm", "share_of_atoms": 0.083, "formation_energy_eV_per_atom": -0.621, "structure_is_by_analogy": true}], "energy_above_that_mixture_meV_per_atom": -6}, "structure": {"cell": {"a": 14.408, "b": 21.645, "c": 3.638}, "sites": [["Y", "2a", 0, 0, 0], ["Y", "4g", 0.3124, 0, 0], ["Y", "4i", 0, 0.1611, 0], ["Y", "4i", 0, 0.3746, 0], ["Y", "8p", 0.2477, 0.1686, 0], ["Ni", "8q", 0.1522, 0.3987, 0.5], ["In", "2c", 0.5, 0, 0.5], ["In", "8q", 0.1044, 0.2642, 0.5], ["In", "8q", 0.149, 0.0707, 0.5]], "relaxed_in": "r²SCAN", "before_relaxation": {"source": "a calculated one from the Materials Project", "space_group": "Cmmm", "cell": {"a": 14.389, "b": 21.619, "c": 3.651}, "sites": [["Y", "2a", 0, 0, 0], ["Y", "4g", 0.3118, 0, 0], ["Y", "4i", 0, 0.1614, 0], ["Y", "4i", 0, 0.375, 0], ["Y", "8p", 0.2474, 0.1684, 0], ["Ni", "8q", 0.1526, 0.3985, 0.5], ["In", "2c", 0.5, 0, 0.5], ["In", "8q", 0.1049, 0.2644, 0.5], ["In", "8q", 0.1484, 0.071, 0.5]]}}, "notes_on_the_results": {"notes": ["The formation energy is relative to hcp Y (ferromagnetic in r²SCAN, unlike the real metal; the moments lower it by about 40 meV per atom), ferromagnetic fcc Ni and tetragonal In.", "The YIn in the mixture lies 17 meV per atom below a measured form, which is in space group Pm-3m (COD 1539397).", "The relaxed crystal is itself among the listed phases, one from the Materials Project, and the Materials Project or the COD lists a sample in its space group.", "Weak moments appear on a coarse mesh of k-points, but not on the finest."]}, "run_times": {"relaxation_and_ground_state": ["r²SCAN single point, 2 runs (24 atoms): 36 s (64 k-points, light settings) and 90 s (20 k-points, spin-polarised) on 4 vCPUs (AMD EPYC).", "r²SCAN single point, 11 runs: from 20 s (24 atoms, 168 k-points) to 2.2 min (48 atoms, 40 k-points, spin-polarised, light settings) on 16 vCPUs (AMD EPYC), summing to 10 min.", "r²SCAN relaxation, 2 runs (24 atoms, 64 k-points, spin-polarised, 5 steps): 72 to 83 s each on 16 vCPUs (AMD EPYC).", "r²SCAN single point with band energies (24 atoms, 99 k-points, bands at 100 k-points): 42 s on 16 vCPUs (AMD EPYC).", "Together these used 3.7 vCPU-hours."]}}